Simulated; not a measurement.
{"material": "amorphous Ti₀.₈B₀.₂O₁.₃₈N₀.₃₅ on GaN", "family": "amorphous insulators on GaN and silicon carbide", "design": {"channel": "GaN", "host": "Ti", "guest": "B", "share": 0.2, "nitrogen": 0.2}, "what": "one cell of amorphous Ti₀.₈B₀.₂O₁.₃₈N₀.₃₅", "formula": "Ti32B8N14O55", "method": "Quenched from the melt with the learned potential PET-MAD, which also gave the vibrations, and relaxed with its cell in r²SCAN (our DFT code). The gap with vibrations is from one snapshot, so its difference from the gap at rest is noisy. A gap is at Γ. It passes over one filled level for every 20 anions, and up to as many empty ones that are spread over fewer than ten atoms. The optical permittivity is from r²SCAN in VASP.", "check_against_measurements": {"summary": "Barriers for holes were compared with 18 photoemission values from three groups, mostly of simple oxides on GaN. A change of insulator within one group's values was 0.63 eV off, against 1.03 eV for predicting no change, but among the metal oxides alone it was hardly better than predicting no change. Barriers for electrons failed the same check (1.6 eV off, no better than no change), and oxynitrides, the interface's own dipole and the other properties are unchecked.", "properties": {"barrier for holes": {"bar": "missed, with an error in a change of 0.63 eV, where 0.5 was allowed and predicting no change gives 1.03", "least_change_taken_as_resolved": "0.65 eV"}}, "failed": {"barrier for electrons": "an error in a change of 1.63 eV, against a bar of 0.50 and 1.60 for predicting no change"}}, "known_limit": "Against 12 measured cases on GaN and SiC, ten of this method's conduction edges were within about 0.8 eV, as often high as low. MgO's was about 3 eV too low, and that of an oxide of Al and Ti 1.5 eV too high. So a change in the barrier for electrons between insulators was no better than predicting none.", "caveats": ["By our own rule, a cell is partly crystallised if its cations' strongest Bragg peak is over half a perfect crystal's. Glassy ones have 0.15 to 0.4 of it, and some lie between.", "The hybrid's gaps of these glasses can miss those of real films by about 2 eV either way. Silica's is 9.9 eV against a measured 8.9 (Afanas'ev and Stesmans, 2000), and MgO's barriers on GaN are 2.3 eV for holes and 0.1 for electrons, against a measured 1.2 and 2.8 (Supardan and colleagues, 2019)."], "quench_ps": 14.7, "partly_crystallised": false, "gap_ev": {"r2scan": 2.649, "hse06": 3.581, "dielectric_dependent_pbe0": 3.751, "dielectric_dependent_pbe0_with_vibrations": 3.466}, "cations": {"B": {"anions_around": 3.0, "median_bond_angstrom": 1.391}, "Ti": {"anions_around": 5.594, "median_bond_angstrom": 1.969}}, "largest_force_left_ev_angstrom": 0.019, "structure_from_learned_potential": {"lattice_angstrom": [[10.927, 0.0, 0.0], [0.0, 10.927, 0.0], [0.0, 0.0, 10.927]], "sites_fractional": [["B", 0.2468, 0.2421, 0.452], ["O", 0.5458, 0.3934, 0.8967], ["Ti", 0.6376, 0.4263, 0.0511], ["O", 0.9399, 0.5538, 0.9437], ["O", 0.3255, 0.966, 0.9206], ["O", 0.4245, 0.1565, 0.7778], ["O", 0.2954, 0.6563, 0.7415], ["O", 0.3342, 0.8922, 0.1614], ["O", 0.667, 0.9582, 0.6228], ["B", 0.2633, 0.542, 0.787], ["O", 0.7695, 0.5366, 0.7738], ["O", 0.078, 0.1505, 0.1713], ["O", 0.8186, 0.1676, 0.1631], ["O", 0.9047, 0.7604, 0.806], ["Ti", 0.9506, 0.3883, 0.9563], ["Ti", 0.0167, 0.5376, 0.4336], ["O", 0.8762, 0.9417, 0.9726], ["O", 0.3598, 0.2101, 0.9752], ["Ti", 0.9806, 0.0625, 0.0433], ["Ti", 0.9583, 0.2462, 0.4792], ["Ti", 0.4467, 0.2447, 0.2407], ["O", 0.468, 0.0864, 0.2171], ["O", 0.6648, 0.5914, 0.984], ["O", 0.5709, 0.8217, 0.0612], ["O", 0.1366, 0.8274, 0.8277], ["O", 0.2118, 0.0485, 0.7089], ["O", 0.6834, 0.8118, 0.8561], ["Ti", 0.1366, 0.3165, 0.2201], ["O", 0.3575, 0.2284, 0.4004], ["Ti", 0.8036, 0.0401, 0.2714], ["O", 0.6761, 0.2396, 0.8044], ["O", 0.5573, 0.2723, 0.0845], ["N", 0.6367, 0.717, 0.5518], ["O", 0.2065, 0.4712, 0.7025], ["Ti", 0.4928, 0.9183, 0.2015], ["Ti", 0.9504, 0.7684, 0.1882], ["Ti", 0.2607, 0.108, 0.8635], ["O", 0.9337, 0.6782, 0.3321], ["O", 0.6128, 0.0578, 0.9543], ["O", 0.1053, 0.7454, 0.141], ["O", 0.1351, 0.2274, 0.3909], ["Ti", 0.1159, 0.3278, 0.6964], ["O", 0.0226, 0.9556, 0.6436], ["Ti", 0.8117, 0.6497, 0.8988], ["Ti", 0.9857, 0.9, 0.8187], ["N", 0.4399, 0.6151, 0.5034], ["N", 0.9449, 0.0735, 0.4205], ["O", 0.2495, 0.2684, 0.5763], ["N", 0.0032, 0.4012, 0.5594], ["Ti", 0.6043, 0.82, 0.7075], ["B", 0.2458, 0.8539, 0.4246], ["N", 0.2875, 0.8376, 0.5494], ["Ti", 0.8498, 0.4596, 0.6427], ["Ti", 0.8476, 0.0152, 0.5672], ["B", 0.3747, 0.9135, 0.6123], ["N", 0.4404, 0.8592, 0.7163], ["O", 0.5648, 0.1878, 0.5515], ["Ti", 0.2499, 0.3482, 0.9877], ["Ti", 0.8293, 0.1932, 0.7821], ["O", 0.8409, 0.3146, 0.3872], ["Ti", 0.4143, 0.2094, 0.6213], ["N", 0.515, 0.8958, 0.3782], ["O", 0.1399, 0.6127, 0.5038], ["Ti", 0.2859, 0.6626, 0.5647], ["Ti", 0.0685, 0.042, 0.3098], ["N", 0.7094, 0.0863, 0.4107], ["N", 0.2847, 0.5053, 0.9115], ["O", 0.6954, 0.9556, 0.1785], ["Ti", 0.531, 0.2062, 0.9235], ["Ti", 0.6369, 0.6746, 0.1384], ["O", 0.8128, 0.7295, 0.0865], ["O", 0.1909, 0.9562, 0.3823], ["B", 0.3044, 0.5974, 0.003], ["O", 0.295, 0.5754, 0.1247], ["O", 0.4653, 0.3674, 0.6617], ["O", 0.5952, 0.514, 0.1815], ["Ti", 0.5255, 0.7273, 0.3855], ["B", 0.538, 0.6334, 0.5883], ["Ti", 0.3015, 0.8219, 0.8435], ["B", 0.0985, 0.0557, 0.6585], ["Ti", 0.5746, 0.0169, 0.4929], ["Ti", 0.5911, 0.4342, 0.7373], ["O", 0.8506, 0.0297, 0.7537], ["O", 0.6885, 0.7008, 0.3117], ["N", 0.8949, 0.1973, 0.9589], ["O", 0.5432, 0.5962, 0.7096], ["Ti", 0.686, 0.2647, 0.4489], ["O", 0.0859, 0.3728, 0.0606], ["N", 0.2937, 0.3192, 0.1733], ["Ti", 0.2719, 0.7387, 0.1806], ["N", 0.956, 0.9446, 0.2123], ["N", 0.8044, 0.373, 0.0573], ["O", 0.0505, 0.1697, 0.635], ["O", 0.3254, 0.7201, 0.9776], ["B", 0.827, 0.2436, 0.0637], ["O", 0.7024, 0.3998, 0.591], ["O", 0.8712, 0.5933, 0.5389], ["O", 0.4071, 0.0278, 0.5662], ["O", 0.8384, 0.865, 0.4832], ["Ti", 0.6959, 0.9218, 0.9956], ["O", 0.826, 0.1973, 0.5949], ["O", 0.9311, 0.353, 0.7765], ["Ti", 0.7895, 0.7156, 0.4508], ["O", 0.263, 0.7509, 0.3523], ["O", 0.4758, 0.7146, 0.2247], ["O", 0.0755, 0.4504, 0.3081], ["O", 0.5796, 0.3055, 0.333], ["O", 0.0897, 0.0378, 0.9263], ["N", 0.1668, 0.2733, 0.853]]}, "structure_after_r2scan": {"lattice_angstrom": [[10.778, 0.043, -0.096], [0.043, 11.124, 0.039], [-0.096, 0.039, 10.808]], "sites_fractional": [["B", 0.2452, 0.2408, 0.451], ["O", 0.5433, 0.3879, 0.8982], ["Ti", 0.6334, 0.4263, 0.0531], ["O", 0.9402, 0.5596, 0.957], ["O", 0.3356, 0.9626, 0.9225], ["O", 0.4322, 0.1508, 0.7824], ["O", 0.2961, 0.6574, 0.749], ["O", 0.3282, 0.894, 0.1596], ["O", 0.6634, 0.9569, 0.6187], ["B", 0.2639, 0.5437, 0.7916], ["O", 0.7794, 0.5415, 0.7742], ["O", 0.0813, 0.1502, 0.1711], ["O", 0.8209, 0.1676, 0.1604], ["O", 0.9075, 0.7624, 0.8027], ["Ti", 0.9457, 0.3979, 0.9539], ["Ti", 0.0132, 0.5389, 0.4263], ["O", 0.8849, 0.9402, 0.9713], ["O", 0.3636, 0.203, 0.9815], ["Ti", 0.9863, 0.065, 0.0425], ["Ti", 0.9573, 0.2485, 0.4795], ["Ti", 0.4467, 0.2417, 0.2394], ["O", 0.4731, 0.0848, 0.2181], ["O", 0.6632, 0.5914, 0.9824], ["O", 0.5682, 0.8255, 0.0599], ["O", 0.1406, 0.8329, 0.8319], ["O", 0.2176, 0.0551, 0.7072], ["O", 0.6871, 0.8095, 0.858], ["Ti", 0.1333, 0.3171, 0.2171], ["O", 0.3561, 0.2167, 0.4027], ["Ti", 0.806, 0.0444, 0.2714], ["O", 0.6792, 0.2427, 0.8029], ["O", 0.558, 0.2747, 0.0904], ["N", 0.6367, 0.7151, 0.5544], ["O", 0.2073, 0.478, 0.7012], ["Ti", 0.4881, 0.9197, 0.1976], ["Ti", 0.9483, 0.7759, 0.1866], ["Ti", 0.2667, 0.1034, 0.8692], ["O", 0.9323, 0.6834, 0.3286], ["O", 0.6208, 0.0583, 0.9571], ["O", 0.1012, 0.75, 0.1357], ["O", 0.1316, 0.2305, 0.389], ["Ti", 0.1205, 0.3324, 0.6955], ["O", 0.0247, 0.9636, 0.6444], ["Ti", 0.8106, 0.6542, 0.8987], ["Ti", 0.9849, 0.901, 0.8184], ["N", 0.437, 0.6179, 0.5053], ["N", 0.9457, 0.0776, 0.4206], ["O", 0.2478, 0.2712, 0.5749], ["N", 0.0006, 0.4023, 0.5551], ["Ti", 0.6085, 0.8231, 0.7067], ["B", 0.2461, 0.8533, 0.4277], ["N", 0.284, 0.833, 0.5547], ["Ti", 0.8495, 0.4637, 0.6404], ["Ti", 0.8442, 0.0171, 0.5639], ["B", 0.3724, 0.9083, 0.616], ["N", 0.4424, 0.8559, 0.7207], ["O", 0.562, 0.1824, 0.5521], ["Ti", 0.2539, 0.3454, 0.9859], ["Ti", 0.8344, 0.1936, 0.7801], ["O", 0.8354, 0.3112, 0.3833], ["Ti", 0.411, 0.198, 0.6209], ["N", 0.5121, 0.8927, 0.3757], ["O", 0.1416, 0.6096, 0.4943], ["Ti", 0.2828, 0.6592, 0.5711], ["Ti", 0.0718, 0.0437, 0.3121], ["N", 0.709, 0.0863, 0.4113], ["N", 0.2849, 0.5051, 0.917], ["O", 0.7017, 0.9545, 0.1775], ["Ti", 0.5362, 0.2034, 0.925], ["Ti", 0.6323, 0.6752, 0.1342], ["O", 0.8063, 0.7384, 0.0828], ["O", 0.1957, 0.9573, 0.3849], ["B", 0.3004, 0.5944, 0.0104], ["O", 0.2849, 0.5752, 0.1329], ["O", 0.4599, 0.3566, 0.6605], ["O", 0.593, 0.5174, 0.1813], ["Ti", 0.517, 0.7258, 0.3834], ["B", 0.5399, 0.63, 0.5902], ["Ti", 0.3058, 0.8191, 0.8499], ["B", 0.0998, 0.0623, 0.661], ["Ti", 0.5694, 0.0155, 0.4855], ["Ti", 0.5865, 0.4225, 0.7342], ["O", 0.8476, 0.0314, 0.7525], ["O", 0.6831, 0.7023, 0.3103], ["N", 0.8976, 0.1963, 0.956], ["O", 0.546, 0.5826, 0.7079], ["Ti", 0.6846, 0.2634, 0.4523], ["O", 0.0869, 0.3685, 0.0535], ["N", 0.293, 0.3198, 0.1755], ["Ti", 0.2708, 0.739, 0.1798], ["N", 0.9595, 0.9484, 0.2142], ["N", 0.8013, 0.3689, 0.0519], ["O", 0.0482, 0.1749, 0.6403], ["O", 0.3257, 0.7155, 0.9856], ["B", 0.829, 0.2423, 0.059], ["O", 0.7015, 0.3973, 0.5913], ["O", 0.8677, 0.5917, 0.5314], ["O", 0.4059, 0.0201, 0.5679], ["O", 0.8376, 0.8677, 0.4824], ["Ti", 0.7016, 0.9197, 0.0003], ["O", 0.8232, 0.197, 0.5918], ["O", 0.9358, 0.3578, 0.7768], ["Ti", 0.7863, 0.7204, 0.4499], ["O", 0.264, 0.7553, 0.352], ["O", 0.4699, 0.7138, 0.219], ["O", 0.0658, 0.4488, 0.3011], ["O", 0.5732, 0.3069, 0.3368], ["O", 0.0974, 0.0419, 0.9261], ["N", 0.1787, 0.2726, 0.8475]]}, "run_times": ["r²SCAN and HSE06 on the channel's crystal in our DFT code (4 atoms): 11 s on 16 vCPUs (Intel Xeon).", "melt, quench and vibrations of the glass with PET-MAD, 6 runs (109 atoms): 2,207 to 2,312 s each on 4 vCPUs (AMD EPYC).", "r²SCAN relaxation of the glass in our DFT code, 6 runs (109 atoms): 179 to 1,024 s each on 16 vCPUs (AMD EPYC, Intel Xeon).", "levels of the glass in our DFT code, once with HSE06 and twice with dielectric-dependent PBE0, 6 runs (109 atoms): 311 to 602 s each on 16 vCPUs (AMD EPYC, Intel Xeon).", "melt and quench of the insulator on the channel with PET-MAD, 10 runs (299 atoms): 1,542 to 3,973 s each on 16 vCPUs (AMD EPYC).", "r²SCAN relaxation of the stack in our DFT code, 10 runs (389 atoms): 421 to 903 s each on 16 vCPUs (AMD EPYC, Intel Xeon)."]}